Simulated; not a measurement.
{"formula": "Cu2MgSiSe2S2", "space_group": "C2", "property": "effective masses", "method": {"name": "r²SCAN without spin–orbit coupling or phonons, as the bare bands' conductivity masses, averaged over each edge's carriers at 300 K", "program": "The DFT code and BoltzTraP2 26.3.1", "known_error": "In our tests against HSE06 with spin–orbit coupling, r²SCAN's mean masses were 8% off for the electrons of 12 semiconductors and 13% off for the holes of nine, which were mostly too light."}, "notes": ["A carrier's mass is the harmonic mean over directions.", "The distance to the next band is the least at one k-point, among the states within 0.1 eV of the edge.", "The remaining notes are on the crystal's structure and ground state.", "r²SCAN puts Cu's and Ag's filled d levels too high, so such a compound's gap is typically 0.6 to 1.1 eV too narrow, and can close."], "values": {"electron_mass_mₑ": 0.23, "electron_masses_by_direction_mₑ": {"along b": 0.22, "at 19° from c": 0.23, "at 19° from the normal to the bc plane": 0.25}, "electron_density_of_states_mass_mₑ": 0.22, "effective_density_of_conduction_states_at_300_K_per_cm3": 2.7e+18, "conduction_bottom_at": "Γ", "distance_to_the_next_conduction_band_eV": 0.4, "hole_mass_mₑ": 1.2, "hole_masses_by_direction_mₑ": {"at 19° from c": 1.1, "along b": 1.2, "at 19° from the normal to the bc plane": 1.3}, "hole_density_of_states_mass_mₑ": 2.0, "effective_density_of_valence_states_at_300_K_per_cm3": 7e+19, "valence_top_at": "Γ", "distance_to_the_next_valence_band_eV": 0.0}, "structure": {"cell": {"a": 11.84, "b": 5.529, "c": 5.541, "beta": 117.09}, "sites": [["Cu", "4c", 0.2504, 0, 0.2787], ["Mg", "2a", 0, 0.5118, 0], ["Si", "2b", 0, 0.9853, 0.5], ["Se", "4c", 0.1303, 0.2221, 0.8578], ["S", "4c", 0.1239, 0.7693, 0.3985]], "relaxed_in": "r²SCAN", "starting_structure": "a calculated one from the Open Quantum Materials Database"}, "ground_state": {"method": "r²SCAN", "program": "dft", "energy_above_hull_meV_per_atom": 22, "magnetic_order": "none"}, "notes_on_the_results": {"notes": ["Two bands meet at the valence top."]}, "run_times": {"this_property": ["r²SCAN single point with band energies (8 atoms, 60 k-points, bands at 94 k-points): 17 s on 4 vCPUs (AMD EPYC).", "r²SCAN single point with band energies, 4 runs (8 atoms, 60 k-points): from 10 s (bands at 261 k-points) to 18 s (bands at 286 k-points) on 16 vCPUs (AMD EPYC), summing to 54 s.", "BoltzTraP2, band interpolation and Boltzmann transport (8 atoms, 5 bands, 617 irreducible k-points): 7 s on 4 vCPUs (AMD EPYC).", "Together these used 16 vCPU-minutes."]}}